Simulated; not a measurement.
{"film": "amorphous In–Zn oxide (In:Zn = 2:1)", "defect": "one added H", "method": "Plane-wave PAW DFT in VASP 6.6.1, with the potentials In_d, Ga_d_GW, Zn, O and H, at 450 eV, in a periodic amorphous cell of about 72 metal atoms, made self-consistent at the one k-point (¼, ¼, ¼). Each run begins with a rough one in PBEsol, which in a charged cell gives a BRMIX warning, as it starts from neutral atoms. Every run is a single point at a structure that r²SCAN relaxed in our DFT code, in a cell that a learned potential had quenched. A defect's structure is a minimum from a search about one site. It needn't be the lowest there, nor its charge the stable one. The cell has one defect for about 100 O, and a uniform background cancels any charge. Its O are matched to the perfect film's by the least movement, which also names any vacant site, and a distance from the defect is from the nearest of that site and its H. r²SCAN and LAK are meta-GGAs, and HSE06 is a screened hybrid. A quadrupole coupling, as NMR sees it, is C_Q = eQV_zz/h, where V_zz is the largest principal value in size of the electric field gradient at the nucleus, with the atoms at rest and no spin. η is that tensor's asymmetry, from 0 to 1, and near 1 the sign of C_Q means little. Q is 2.85783 for ²H, −25.58 for ¹⁷O, 772 for ¹¹⁵In, 107 for ⁷¹Ga and 122 for ⁶⁷Zn, in mb (Pyykkö, Mol. Phys. 116, 1328, 2018), the last good to 8%. The cores are frozen, so their polarisation is left out. The atoms described are any H, any hydroxyl's O, the nearest metal to any H on metal and, where electrons are trapped, the nearby metal or pair of metals whose spheres gain most s electrons in r²SCAN. Beside an H, those must also match the metals that hold the electrons in our DFT code. If that leaves no O or no metal, the most changed one is added, which is that within 4 Å whose 1s level the defect moves most, up or down. In, Ga and Zn count as bonded to O within 2.65, 2.35 and 2.5 Å, and to H within 2.45, 2.2 and 2.25, and H to O within 1.3.", "film's_making": "The film is modelled by 8 cubic, periodic and stoichiometric cells of 168 atoms, with no surface and no hydrogen of their own. A learned potential cooled each from a melt, at 30 K/ps from 1,900 to 700 K, at no pressure. Most compositions were cooled more slowly, but those like this one then tend to crystallise. r²SCAN relaxed the cells to zero pressure, though a cube keeps a shear stress of about 1 GPa, and aged them: it put a vacancy (neutral, and +2) or a proton at each O, or a hydride beside each metal atom, relaxed, undid that and relaxed again, and kept any form that was over 0.04 eV lower with no O–O or metal–metal bond. A wider search can still find lower ones. A sputtered or ALD film isn't made so, and its structure may differ.", "known_errors": "Against PySCF's r²SCAN with all electrons in 11 small molecules, the gradients at In, Ga and Zn were on average 10 to 12% too small with the usual potentials, and 2 to 4% with semicore ones, which free the next s and p shells. With either they were about 4% too small at O, and 3% too large at H. In four cells of amorphous InGaZnO₄, semicore potentials raised In's by 10%, Ga's by 9% and Zn's by 4%. No value here is corrected for that. In five defects' cells with the usual potentials, a cutoff of 600 eV or four k-points moved an element's in r²SCAN by under 1% on average. No larger cell was tried, and no second code has repeated a film.", "lab_check": "Against seven measured couplings of Zn, Ga and O in crystalline oxides and hydroxides, r²SCAN's median miss was 20%, which misses our bar of 15%, LAK's 20% and HSE06's 18%. r²SCAN's were 20 to 26% too small at three Ga, 43% at the one Zn, and up to 17% too large at three O. With semicore potentials, which we tried afterwards, its median miss was 18%. We found none at In or H, or in a film.", "series": "Quadrupole couplings: added H atoms in amorphous In–Zn oxide (In:Zn = 2:1)", "cell": {"name": "cell 2, site 93", "atoms_with_no_defect": "In48 Zn24 O96", "side_Å": 13.0, "film's_density_g/cm³": 6.48}, "charge": "−1", "hydrogen_is": "a hydroxyl", "atoms_within_4_Å_of_the_defect_or_described_below,_by_their_numbers_in_this_cell,_xyz_in_Å": "H 168: 0.00 0.00 0.00; O 146: 0.37 0.43 -0.80; O 93: -0.90 -0.08 1.47; In 0: -1.46 1.78 0.19; Zn 60: -0.68 -0.49 -2.17; In 39: 2.41 -0.02 0.17; In 45: -0.68 -2.24 0.92; O 90: 1.38 -1.94 0.97; O 159: -1.56 -1.93 -1.01; In 47: 0.86 1.06 2.55; O 130: -3.00 0.40 -0.37; O 154: -0.83 2.40 2.29; O 139: -0.31 3.44 -0.25; O 118: 2.86 -1.65 -1.22; O 117: 0.31 -1.63 -3.39; O 137: -1.94 0.46 -3.27; In 2: -2.38 -0.52 2.97; O 94: -2.19 2.64 -1.83; O 145: -0.11 -3.94 -0.22; O 131: -1.43 -2.40 2.84", "about_this_form": ["A wider search in r²SCAN has since found a lower form at this site and charge.", "In r²SCAN this form's highest filled level lies over the conduction edge or within 0.3 eV of it, so in a larger cell the band may take its electrons.", "Its H is bonded as at charge +1, and metals nearby trap the two further electrons. Except in Ga-rich films with no In, such forms nearly always lie over their site's form at +1 in HSE06, even with the Fermi level at the conduction edge.", "The film doesn't go back once this defect is undone, so its changes include a lasting rearrangement."], "nuclei": [{"nucleus": "²H of atom 168", "is": "a hydroxyl's H", "neighbours_(and_how_many_O_each_metal_has)": "nearest O at 0.984 and 1.73 Å; its O has Zn at 1.96 Å (4 O), In at 2.30 Å (5 O), In at 2.49 Å (7 O)", "C_Q_MHz": {"r²SCAN": 0.229, "LAK": 0.227, "HSE06": 0.231}, "η": {"r²SCAN": 0.05, "LAK": 0.05, "HSE06": 0.05}}, {"nucleus": "¹⁷O of atom 146", "is": "a hydroxyl's O", "neighbours_(and_how_many_O_each_metal_has)": "Zn at 1.96 Å (4 O), In at 2.30 Å (5 O), In at 2.49 Å (7 O); H at 0.984 Å", "from_the_defect_Å": 0.98, "in_the_perfect_film": "Zn at 1.90 Å (4 O), In at 2.10 Å (5 O), In at 2.15 Å (6 O)", "moved_from_there_Å": 0.3, "in_the_perfect_film_in_r²SCAN": {"C_Q_MHz": 4.81, "η": 0.69}, "C_Q_MHz": {"r²SCAN": 4.55, "LAK": -4.97, "HSE06": 4.54}, "η": {"r²SCAN": 0.98, "LAK": 0.83, "HSE06": 0.99}}, {"nucleus": "¹¹⁵In of atom 47", "is": "a metal with a share of the trapped electrons", "neighbours": "O at 2.16, 2.17, 2.31 and 2.36 Å; nearest metal In at 3.04 Å", "from_the_defect_Å": 2.89, "in_the_perfect_film": "O at 2.04, 2.14, 2.17, 2.20 and 2.24 Å; nearest metal Zn at 3.23 Å", "moved_from_there_Å": 0.32, "s_electrons_gained_in_r²SCAN": 0.11, "in_the_perfect_film_in_r²SCAN": {"C_Q_MHz": 113, "η": 0.42}, "C_Q_MHz": {"r²SCAN": 217, "LAK": 217, "HSE06": 229}, "η": {"r²SCAN": 0.5, "LAK": 0.62, "HSE06": 0.58}}, {"nucleus": "¹¹⁵In of atom 39", "is": "a metal with a share of the trapped electrons", "neighbours": "O at 2.19, 2.20, 2.30, 2.32 and 2.32 Å; nearest metal In at 3.04 Å", "from_the_defect_Å": 2.42, "in_the_perfect_film": "O at 2.09, 2.15, 2.19, 2.24, 2.29 and 2.42 Å; nearest metal In at 3.34 Å", "moved_from_there_Å": 0.3, "s_electrons_gained_in_r²SCAN": 0.1, "in_the_perfect_film_in_r²SCAN": {"C_Q_MHz": 189, "η": 0.77}, "C_Q_MHz": {"r²SCAN": 152, "LAK": 152, "HSE06": 164}, "η": {"r²SCAN": 0.81, "LAK": 0.94, "HSE06": 0.89}}], "other_atoms_within_4_Å": {"columns": "the atom (and its neighbours), its distance from the defect in Å, C_Q in MHz in the perfect film in r²SCAN, the same here in r²SCAN, LAK and HSE06, and η here in r²SCAN", "rows": ["O 93 (In4) 1.73 2.14 -1.88 -1.79 -1.92 0.78", "In 0 (7 O, was 5 O) 2.31 -108 -292 -292 -307 0.73", "Zn 60 (4 O) 2.33 19.6 17.7 18.0 18.1 0.45", "In 45 (5 O) 2.52 179 -202 -198 -213 0.47", "O 90 (In4) 2.57 -2.02 2.06 1.94 2.07 0.73", "O 159 (In3Zn) 2.68 3.02 2.87 2.76 2.97 0.85", "O 130 (In4) 3.04 -1.74 -1.87 -1.79 -1.95 0.84", "O 154 (In4) 3.42 -1.86 -2.38 -2.16 -2.46 0.10", "O 139 (In2Zn) 3.46 5.17 2.63 2.37 2.83 0.54", "O 118 (In4) 3.52 3.08 -3.21 -3.04 -3.39 0.82", "O 117 (In2Zn2) 3.77 -2.66 -2.65 -2.51 -2.74 0.60", "O 137 (In2Zn2) 3.82 3.33 3.87 3.71 3.92 0.27", "In 2 (6 O) 3.84 301 255 253 268 0.83", "O 94 (In3Zn) 3.89 -1.59 2.52 2.33 2.70 0.47", "O 145 (In3Zn) 3.95 -0.90 0.65 -0.66 0.66 0.94", "O 131 (In3) 3.99 3.93 3.94 3.72 4.09 0.53"]}, "run_times": ["r²SCAN ground state, with core levels and field gradients, in VASP, 2 runs (168 to 169 atoms): 465 to 731 s each on 16 vCPUs (AMD EPYC).", "LAK ground state, with core levels and field gradients, in VASP (169 atoms): 477 s on 16 vCPUs (Intel Xeon).", "HSE06 ground state, with core levels and field gradients, in VASP (169 atoms): 3,303 s on 16 vCPUs (AMD EPYC)."]}